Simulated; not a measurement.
{"formula": "MgCu6Si2", "space_group": "P4/mmm", "property": "optical response and colour of a metal", "method": {"name": "r²SCAN", "program": "dft", "known_error": "In our tests on 21 metals, its reflectance near 633 nm missed the measured one by 4 percentage points in the median, but by 19 to 28 in copper, TiN and AuAl₂, and in an earlier test by 38 in VN."}, "notes": ["The spectrum is that of independent particles, without local fields or spin–orbit coupling. The free electrons' damping isn't calculated, but taken as 0.1 eV. The transitions between bands are smeared by 0.1 eV, and their lifetimes, which would smooth peaks and dips, are left out.", "A reflectance is a flat surface's at normal incidence, and the colour is that of its mirror reflection in daylight. They and ε are means over polarisations. The film is free-standing and has that mean ε, and the sunlight is AM1.5G. The sphere is far smaller than the wavelength, and a value for a range is a mean over photon energy. The dip is the lowest clear local minimum from 390 to 750 nm, and its place is only rough.", "r²SCAN puts the filled d bands of Cu too high, so any transitions from them begin too low, in a true metal by some tenths of an eV.", "The lowest plasmon is taken as the first energy at which ε₁ rises through zero with an ε₂ under 2, or under 5 if that zero is sharp. The strongest peak of energy loss can lie far higher. Over 8 eV ε₁ often grazes zero, so the plasmon can be many eV wide, and another zero could have counted. Its energy hasn't been tested against measurement."], "values": {"unscreened_plasma_energy_of_free_electrons_eV": 6.38, "least_unscreened_plasma_energy_over_polarisations_eV": 5.24, "polarisation_of_plasmon_and_onset": "across c", "lowest_plasmon_eV": 15.44, "interband_onset_eV": null, "reflectance_percent": {"450 nm": 53, "550 nm": 55, "633 nm": 63, "650 nm": 65}, "permittivity_at_633_nm": {"ε1": -9.8, "ε2": 13}, "dip_in_reflectance": {"wavelength_nm": 400, "reflectance_percent": 51}, "interband_ε2": {"0.5 eV": 27, "0.75 eV": 20, "1 eV": 41, "1.25 eV": 37, "1.5 eV": 22, "2 eV": 12, "3 eV": 12, "5 eV": 6.1}, "plasmonic_quality_−ε1/ε2_at_633_nm": 0.78, "colour_CIELAB": {"L*": 80, "a*": 4, "b*": 3, "C*": 5}, "sunlight_absorbed_by_an_opaque_piece_percent": 33, "daylight_through_a_10_nm_film_percent": 32, "width_of_hyperbolic_range_eV": 0.0, "absorption_of_a_small_sphere_in_water_um2_per_um3": {"400 to 700 nm": 19, "700 to 1350 nm": 4.5}, "mean_interband_ε2_from_800_to_2500_nm": 30}, "structure": {"cell": {"a": 3.966, "c": 7.694}, "sites": [["Mg", "1a", 0, 0, 0], ["Cu", "1b", 0, 0, 0.5], ["Cu", "1d", 0.5, 0.5, 0.5], ["Cu", "4i", 0, 0.5, 0.304], ["Si", "2h", 0.5, 0.5, 0.1493]], "relaxed_in": "r²SCAN", "starting_structure": "a calculated one from the Alexandria database"}, "ground_state": {"method": "r²SCAN", "program": "dft", "energy_above_hull_meV_per_atom": 107, "magnetic_order": "none"}, "notes_on_the_results": {"notes": ["The free electrons' plasma energy is 6.38 eV (6.9 across c and 5.2 along c). The plasmon is given for light polarised across c, where the crystal conducts best. With the transitions between bands, the lowest plasmon lies at 15.44 eV, where that polarisation's ε₁ rises through zero and ε₂, with the free electrons' part, is 0.83.", "Up to 8 eV, the mean ε₂ of the transitions between bands has a local peak of 50 at 1.1 eV. For light polarised across c, the ε₂ of the transitions between bands is already over 1 at 0.3 eV, the lowest energy that is looked at, so no onset is given. A clear window, in which it stays under 1 just above the plasmon, is looked for only where the plasmon lies under 5 eV.", "At 633 nm, by axis, ε is −5.1 + 12i across c and −19 + 14i along c. Depending on the polarisation, it reflects 56% across c and 79% along c, a contrast of 23 points.", "The absorption of a small sphere of it in water has no strong, clear peak between 0.5 and 5 eV, but rises to 84 μm² per μm³ by 5 eV. The sphere's plasmon needs ε₁ near −3.5 and a small ε₂.", "From 0.76 eV to 1.09 eV, ε₁ is negative for one polarisation and positive for another. But to count as hyperbolic it has to be larger in size than ε₂ in both, and no such range is 0.05 eV wide. Within that stretch it comes nearest at 0.92 eV, where ε is −34 + 21i across c and 31 + 62i along c."]}, "run_times": {"this_property": ["r²SCAN single point with independent-particle optics (9 atoms, 486 k-points, 108 bands, k·p interpolation between the k-points): 44 s on 4 vCPUs (Intel Xeon)."]}}